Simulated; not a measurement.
{"film": "amorphous In–Ga–Zn oxide (In:Ga:Zn = 2:3:1)", "defect": "a proton", "series": "Protons in whole cells of amorphous In–Ga–Zn oxides, from film to film", "method": "Plane-wave PAW DFT in our DFT code, at the one k-point (¼, ¼, ¼) and at the film's own fixed lattice. r²SCAN found the structures, with the middle of a smooth cutoff at 330 eV in the searches and then at 540 eV. HSE06, DD-PBE0 and HISS are single points at those structures, at 510 eV. DD-PBE0 has 1/ε∞ = 0.282 of exact exchange, by the film's calculated ε∞, and HISS is a double range-separated hybrid. An even number of electrons was relaxed without spin, and then tested for a lower magnetic state in r²SCAN, but not in the hybrids. \"HSE06, relaxed\" has each structure converged again in HSE06. The search alone was at the k-point (½, ½, ½). A site is named by the metals about its O in the perfect film. The proton was relaxed from three starts on every O, and from more on the lower ones, with no anneal of the film. The hydride was relaxed in holes throughout the cell, and again about the lowest. A minimum or a hop wasn't kept if its atoms that move over 0.5 Å are 20 or more, and form a chain across the cell, and so join their own images. A glass can relax for good when it's disturbed. So at low or limiting minima the defect was undone and the film relaxed, and any gain of over 0.05 eV was added back there, and at each minimum that is nearer to that film than to the first. That test can miss a gain, so a low site may still owe some of its depth to one. It can also find a gain that a form hadn't taken, which puts that form too high. At −1, H was also searched throughout the cell as a hydroxyl beside two electrons that metals trap, mostly by drawing two metals together as the O between them made way. That search was at (¼, ¼, ¼), and passed over any form whose undoing left the glass itself lower. Each such form has its own correction for images. It had no hops, so how fast it arises is unknown. The table's energies are r²SCAN single points at 540 eV on the search's structures. An O's lowest minimum may also be one that the search for hops came upon, and the low sites were searched hardest. The cell's lowest were relaxed again at 540 eV. A linear fit of ours, of the hybrids' energies to interatomic distances, then picked any further minima of charge +1 that a hybrid might put under the lowest, and up to three of those were converged too. One was passed over if it lay in another relaxed film, or if its own or a neighbour's undoing showed a gain in r²SCAN, or by that fit one of over half its depth in a hybrid. No value is the fit's. A formation energy has the Fermi level at the same method's conduction edge, with the atoms at rest, counts O from ½O₂ and H from ½H₂, and has Kumagai and Oba's correction for a charge's images, as the mean over the cell's converged structures at that charge. The level is the Fermi level at which the lowest forms that were found at the two charges tie, wherever they lie in the cell. It's counted from that edge, so one in the gap is negative. Lengths, charges and harmonic wavenumbers are r²SCAN's. In, Ga and Zn count as bonded to O within 2.65, 2.35 and 2.5 Å, and to H within 2.45, 2.2 and 2.25. A bond to O is broken or made if it passes that by 0.15 Å on both sides.", "film's_making": "The film is modelled by 8 cubic, periodic and stoichiometric cells of 174 atoms, with no surface and no hydrogen of their own. A learned potential cooled each from a melt, at 10 K/ps from 1,900 to 700 K, at no pressure. r²SCAN relaxed the cells to zero pressure, though a cube keeps a shear stress of about 1 GPa, and aged them: it put a vacancy (neutral, and +2) or a proton at each O, or a hydride beside each metal atom, relaxed, undid that and relaxed again, and kept any form that was over 0.04 eV lower with no O–O or metal–metal bond. A wider search can still find lower ones. A sputtered or ALD film isn't made so, and its structure may differ.", "known_errors": "In six cells of different compositions, r²SCAN's search for the proton went on with more starts at every O and about 70% more hops, which lowered the lowest site in one, by 0.06 eV. An anneal by a learned potential, of 32 ps at up to 900 K, then led to a deeper site in two, by 0.12 and 0.18 eV (9 and 15% of the long-range barrier), or in all six, by up to 0.5, if changes that span the cell count. None of those cells was of lowered density. Some of a site's depth in a hybrid may be a gain of the film's that r²SCAN lacks. The remaining tests were of defects at single sites in such films. Forms in five compositions were relaxed again in cells eight times as large, in r²SCAN at the lower cutoff and with no new search. Some bare vacancies then gave their electrons to the band, and fell by 0.4 to 1.5 eV (30% of r²SCAN's gap or more), so the small cell can hold forms that a film wouldn't. They were all three neutral ones whose filled level lay within 0.3 eV of the conduction edge, three of 13 from there to 0.7, and seven of nine at +1 within 0.6, but none of 13 deeper forms. With electrons kept at the defect, 39 levels moved by 0.05 eV (root mean square; 4% of that gap), and 81 formation energies by 0.06, but 20 others, in which more than five atoms move over 0.5 Å, by 0.18 (15%). At the same structures, 16 r²SCAN levels differed in VASP by 0.04 eV, and 40 formation energies by 0.07 (root mean squares; 3 and 5% of the gap). From each method's conduction edge, 29 levels lay on average 0.57 eV higher in r²SCAN than in the RPA with G₀W₀'s edge, and 0.40 higher in HSE06 (19 and 14% of G₀W₀'s gap). DD-PBE0's and HISS's differed from the RPA's by 2 and 5% of it (root mean squares), though their gaps are 17% wider. Those tests were made before the hydroxyl was searched at −1. With about twice the starts its energy stayed within 0.05 eV at 17 of 24 sites, fell at six, by up to 0.3 eV (about 25% of r²SCAN's gap), and rose at one, by 0.4. A site then also starts from the whole cell's other minima, which lowered about one in eight, by a median of 0.3 eV and up to 1.2. Others may be missed by as much. In cells eight times as large, 20 forms with two electrons trapped beside one H were relaxed again too. Five of the nine whose filled level lay over r²SCAN's conduction edge or within 0.3 eV of it gave them to the band, but none of 11 deeper ones. With their electrons kept, their levels moved by 0.05 eV (root mean square; 3% of r²SCAN's gap). With the hydroxyl, 13 r²SCAN levels differed in VASP by 0.02 eV (2% of the gap), and 11 lay on average 0.57 eV over the RPA's, HSE06's 0.36 over, DD-PBE0's 0.04 under and HISS's 0.06 over (19, 12, 1 and 2% of G₀W₀'s gap). The correction for images puts its whole charge at the H, which by a model of two point charges lowers its level by about 0.02 eV.", "lab_check": "We found no measured thermodynamic level or formation energy of this defect in an amorphous film, so those and their trends with composition are unchecked. r²SCAN and HSE06 make H a shallow donor in crystalline ZnO, In₂O₃ and β-Ga₂O₃, as H or muonium is observed to be, while DD-PBE0 and HISS put its (+1/−1) level 0.3 eV under β-Ga₂O₃'s conduction edge. In dense amorphous InGaZnO₄ each method makes the lowest H⁺ stabler than the lowest H⁻ up to the conduction edge, in all eight cells, and in HSE06 no neutral atom was stable at any of 58 sites, as measured carriers and muons imply. A hydroxyl beside two trapped electrons, which was searched after that check, is stabler than the cell's lowest H⁺ at the edge in one of them in DD-PBE0 and HISS, and in none in r²SCAN or HSE06. With no bar set, H⁻'s filled level there (at the 50 or so sites where it stood out from the valence band) was on average 27% shallower in HSE06 than a measured state that grows with H but may be OH's, and 3 to 6% deeper in HISS and DD-PBE0. Five of hydrogen's harmonic wavenumbers in crystalline ZnO and In₂O₃ were 5.3% from measured ones in r²SCAN (root mean square, with the stretches' anharmonicity taken out), which just misses our bar of 5%. HSE06's gap of amorphous InGaZnO₄ is 21% under measured ones, and DD-PBE0's and HISS's are 8 to 9% over.", "cell": {"name": "cell 7", "atoms": "In24 Ga36 Zn12 O102", "side_Å": 12.98, "film's_density_g/cm³": 5.81, "defects_per_cm³": "5e+20"}, "table_in_r²SCAN": {"columns": "the O and its metals; and at its lowest minimum, H's distances to that O and to the next in Å, the furthest move of an atom of the film in Å, and the energy. Energies are in eV, over the table's lowest.", "rows": ["72 InGaZn 1.018 1.59 0.2 0.84", "73 Ga3Zn 1.029 1.54 0.8 1.46", "74 Ga3 0.979 2.15 1.0 0.84", "75 Ga2Zn 1.002 1.72 0.4 0.99", "77 In2Zn 0.992 1.74 0.7 0.61", "78 InGa2 0.978 2.09 0.3 0.74", "79 Ga3 0.982 1.83 0.9 0.82", "80 InGa2Zn 1.012 1.66 0.5 1.19", "81 InGa2 0.984 1.93 0.5 0.48", "82 In4 1.011 1.60 1.4 0.98", "83 Ga2Zn 0.976 2.53 0.3 1.52", "84 In2Ga 0.988 1.81 0.3 0.66", "85 InGa2 0.998 1.95 0.6 1.28", "86 InGa2 0.980 2.17 0.5 0.96", "87 InGa2 0.993 1.61 0.8 0.55", "88 Ga3 1.004 1.85 0.4 1.17", "89 InGa2Zn 0.980 2.01 0.9 0.99", "90 InGa2 0.967 2.26 0.7 1.08", "91 InGa2 0.975 2.08 1.0 1.23", "92 InGa2 0.977 2.10 1.1 0.49", "93 In3 0.980 1.89 0.3 0.30", "94 InGa2 1.012 1.61 0.4 1.69", "95 InGa2 0.976 2.46 1.1 0.93", "96 Ga2Zn 1.069 1.35 0.8 0.54", "97 In3Ga 1.018 1.62 1.0 0.81", "98 InGa2Zn 0.993 1.87 0.8 1.54", "99 Ga2Zn 1.000 1.59 0.8 0.00", "100 In2Ga 0.990 1.82 0.3 0.63", "101 In2Ga2 1.004 1.71 1.0 0.99", "102 Ga2Zn 1.005 1.67 0.4 1.37", "103 In3Zn 1.021 1.61 0.8 1.08", "104 Ga2Zn 0.970 2.36 0.6 0.51", "105 InGaZn 0.982 1.88 0.5 0.75", "106 InGaZn 1.001 1.56 0.9 0.62", "107 In3 0.988 1.73 0.3 0.98", "108 InGa2Zn 1.026 1.43 0.7 0.56", "109 Ga2 1.014 1.65 0.8 0.77", "110 In2GaZn 0.969 2.26 0.9 1.09", "111 In2Ga 0.981 2.03 0.3 1.43", "112 InGaZn 0.967 2.22 1.6 0.66", "113 InGa2Zn 1.005 1.63 0.8 1.00", "114 InGaZn 0.995 1.80 0.4 1.19", "115 InGaZn 0.973 2.42 0.5 1.20", "116 In2Zn 0.975 2.25 0.3 1.00", "117 In2GaZn 0.977 2.00 0.3 1.05", "118 InGa2 0.974 2.05 0.3 1.36", "119 In2Ga 1.033 1.53 0.3 0.89", "120 Ga2Zn 0.983 1.88 0.3 0.74", "121 InGa2 0.971 2.38 1.0 0.95", "122 Ga2Zn 0.982 2.01 0.3 0.92", "123 In2Ga2 0.975 1.88 0.4 1.14", "124 InGa2 1.030 1.67 0.8 1.37", "125 Ga2 1.017 1.63 1.1 0.40", "126 InGaZn 0.973 1.98 1.1 0.28", "127 Ga3 0.992 1.83 0.5 1.32", "128 In3Zn 0.972 2.53 1.3 1.07", "129 In2Ga 1.001 1.76 0.4 0.88", "130 InGa2 0.979 2.26 0.3 1.18", "131 InGa2 0.974 2.34 0.3 1.33", "132 Ga3 0.973 2.22 0.4 1.89", "133 In2GaZn 1.019 1.64 0.7 1.34", "134 In3Zn 0.981 2.05 0.4 1.30", "135 In2GaZn 0.999 1.67 1.0 0.57", "136 InGa2 1.000 1.66 1.1 1.06", "137 In4 0.973 2.24 0.5 1.20", "138 InGa2 1.017 1.69 0.3 1.04", "139 In2Ga 1.024 1.59 0.3 0.50", "140 In2Ga 1.003 1.67 0.7 1.21", "141 In3Zn 1.029 1.55 0.7 1.10", "143 InGaZn 0.971 2.14 1.9 0.87", "144 In2Ga 1.008 1.60 1.0 0.54", "145 In2Ga 0.986 2.12 0.2 1.09", "146 InGa2Zn 1.017 1.64 0.5 1.43", "147 InGaZn 1.020 1.58 0.3 0.43", "148 InGa2 0.986 1.96 0.5 0.86", "149 InGaZn 0.993 1.67 0.7 0.71", "150 In2GaZn 1.042 1.48 0.9 1.15", "151 InGa2 0.983 1.90 0.6 0.72", "152 InGaZn 0.977 1.98 0.3 0.78", "153 InGa2Zn 0.985 1.60 1.1 0.65", "154 Ga2 0.983 1.76 0.3 0.05", "155 InGaZn2 1.021 1.56 1.0 0.74", "157 InGa2 1.012 1.76 0.5 1.17", "158 In2Ga 0.996 1.81 0.6 1.45", "159 InGa2Zn 0.970 2.23 1.2 1.50", "160 In2GaZn 0.966 2.14 1.0 0.77", "161 InGa2 0.998 1.72 0.4 1.38", "162 InGa2 0.992 1.80 0.6 1.62", "163 In2Zn2 0.974 2.25 1.1 0.68", "164 In3Ga 0.984 1.90 0.6 1.09", "165 InGaZn 0.985 1.69 1.1 0.49", "166 In2Zn 1.018 1.59 1.1 0.22", "167 Ga2Zn 0.979 1.88 0.6 0.36", "168 InGaZn2 0.983 1.75 1.0 0.67", "169 GaZn2 0.988 1.82 1.1 0.64", "170 InGa2 1.004 1.69 1.3 0.31", "171 InGa2 0.995 1.69 0.6 1.08", "172 In2Ga2 0.983 1.88 1.1 1.20", "173 In2Ga 0.971 2.26 0.3 0.89"], "mean_eV": 0.93, "standard_deviation_eV": 0.37, "mean_by_metals_eV": {"Ga2": "0.41 at 3 sites", "In2Zn": "0.61 at 3 sites", "InGaZn": "0.74 at 12 sites", "Ga2Zn": "0.77 at 9 sites", "In2Ga": "0.93 at 11 sites", "In2GaZn": "1.00 at 6 sites", "InGa2": "1.04 at 24 sites", "InGa2Zn": "1.11 at 8 sites", "In2Ga2": "1.11 at 3 sites", "In3Zn": "1.14 at 4 sites", "Ga3": "1.21 at 5 sites"}}, "O_on_which_no_minimum_was_kept": {"Ga2Zn": 2, "In2Ga2": 1}, "cell's_gap_eV": {"r²SCAN": 1.61, "HSE06": 2.69, "DD-PBE0": 3.7, "HISS": 3.66, "HSE06, relaxed": 2.75}, "lowest_at_charge_+1": [{"site": "O 99 (Ga2Zn)", "its_metals_in_the_perfect_film_(and_how_many_O_each_has)": "Ga at 1.80 Å (4 O), Ga at 1.89 Å (4 O), Zn at 2.14 Å (5 O)", "hydrogen_is": "a hydroxyl", "hydrogen": [{"nearest_O_Å": 1.0, "next_O_Å": 1.59, "between_those_O_Å": 2.56, "nearest_O's_metals": "Ga at 1.83 Å (4 O), Ga at 2.13 Å (5 O)", "Bader_charge_e": 0.62}], "H's_wavenumbers_cm⁻¹": [2980, 1256, 918], "film's_change": {"furthest_move": "O by 0.81 Å", "move_over_0.5_Å": "2 O", "bonds_broken": "1 Ga–O and 1 Zn–O", "bonds_made": "2 In–O, 1 Ga–O and 1 Zn–O"}, "atoms_within_3.5_Å_xyz": "H 0.00 0.00 0.00; O -0.55 0.40 -0.73; O 1.08 -0.88 0.77; Ga -0.18 2.15 -1.12; Zn 2.36 -0.10 -0.69; Ga -0.41 -0.96 -2.37; In -0.14 -2.63 0.52; O 1.42 -0.58 -2.41; Ga 1.55 -0.23 2.45; O -1.46 0.84 2.41; O -1.03 -2.40 -1.38; Ga -0.61 2.42 1.93; O -2.05 -2.02 1.32; O 0.14 3.19 0.38; O 1.24 1.64 2.52", "formation_energy_eV": {"r²SCAN": -1.21, "HSE06": -1.09, "DD-PBE0": -0.7, "HISS": -0.86, "HSE06, relaxed": -1.03}}, {"site": "O 154 (Ga2)", "its_metals_in_the_perfect_film_(and_how_many_O_each_has)": "Ga at 1.84 Å (5 O), Ga at 1.84 Å (4 O)", "hydrogen_is": "a hydroxyl", "hydrogen": [{"nearest_O_Å": 0.983, "next_O_Å": 1.76, "between_those_O_Å": 2.7, "nearest_O's_metals": "Ga at 1.92 Å (5 O), Ga at 1.95 Å (4 O)", "Bader_charge_e": 0.62}], "H's_wavenumbers_cm⁻¹": [3358, 1092, 869], "film's_change": {"furthest_move": "Ga by 0.35 Å", "bonds_made": "1 In–O"}, "atoms_within_3.5_Å_xyz": "H 0.00 0.00 0.00; O 0.96 0.17 0.16; O -1.68 -0.41 0.33; Ga 1.24 1.08 1.83; Ga 1.86 1.19 -1.24; Zn -1.02 -1.21 2.04; Ga -1.94 -1.82 -0.80; Zn -0.96 2.56 -0.64; O 0.47 2.18 -1.77; O -0.33 2.60 1.25; O 0.13 0.10 2.99; O -0.56 -2.40 -1.84; O 0.29 -2.64 1.81; Ga -3.23 0.71 0.36", "formation_energy_eV": {"r²SCAN": -1.16, "HSE06": -1.02, "DD-PBE0": -0.62, "HISS": -0.74, "HSE06, relaxed": -1.01}}], "lowest_H⁻_at_charge_−1,_from_163_starts": [{"hydrogen_is": "H on metal", "hydrogen": [{"nearest_O_Å": 2.534, "its_metals": "Ga at 1.62 Å (4 O), Ga at 1.94 Å (4 O)", "Bader_charge_e": -0.48}], "H's_wavenumbers_cm⁻¹": [1712, 909, 771], "film's_change": {"furthest_move": "Ga by 0.58 Å", "move_over_0.5_Å": "1 Ga and 1 O", "bonds_broken": "1 In–O and 1 Ga–O"}, "atoms_within_3.5_Å_xyz": "H 0.00 0.00 0.00; Ga -1.50 0.32 0.50; Ga 1.54 -0.81 0.86; O 2.48 0.49 -0.07; O 0.60 -2.40 0.75; O -2.12 -1.11 -1.06; O 0.10 0.63 -2.54; O -1.07 1.76 1.73; O 1.16 -0.09 2.45; In -0.56 -1.36 -2.44; O -2.15 -1.12 1.59; O -2.43 1.54 -0.73; In 1.88 1.42 -1.82; Zn 0.74 1.74 2.50; Zn -1.11 2.13 -2.19; O 1.34 -2.34 -1.87; O 0.00 3.31 -1.03", "formation_energy_eV": {"r²SCAN": 0.69, "HSE06": 0.48, "DD-PBE0": 0.02, "HISS": -0.03, "HSE06, relaxed": 0.43}}, {"hydrogen_is": "H on metal", "hydrogen": [{"nearest_O_Å": 2.47, "its_metals": "In at 1.79 Å (4 O), In at 2.06 Å (5 O)", "Bader_charge_e": -0.46}], "H's_wavenumbers_cm⁻¹": [1684, 792, 640], "film's_change": {"furthest_move": "O by 1.90 Å", "move_over_0.5_Å": "5 O", "bonds_broken": "1 In–O and 1 Ga–O", "bonds_made": "3 In–O, 1 Ga–O and 1 Zn–O"}, "atoms_within_3.5_Å_xyz": "H 0.00 0.00 0.00; In 0.48 1.53 -0.79; In -1.18 -1.47 -0.83; O 0.10 -2.36 0.71; O -2.52 -0.61 0.47; Ga 1.56 -1.56 1.52; O 0.38 -1.35 -2.34; Ga 0.30 1.32 2.48; O 1.60 0.05 2.36; O 2.46 0.77 -1.27; O 0.72 2.59 1.10; O -1.46 2.31 -1.11; O -1.51 1.31 2.31; In 2.44 -1.30 -1.57; O 0.64 1.60 -2.98; O -2.24 -0.48 -2.63", "formation_energy_eV": {"r²SCAN": 0.89, "HSE06": 0.68, "DD-PBE0": 0.22, "HISS": 0.13, "HSE06, relaxed": 0.6}}], "level_(+1/−1)_with_H⁻_alone_at_−1,_from_the_conduction_edge_eV": {"r²SCAN": 0.95, "HSE06": 0.79, "DD-PBE0": 0.36, "HISS": 0.41, "HSE06, relaxed": 0.73}, "methods_agree_on_its_sign": true, "lowest_hydroxyls_beside_two_trapped_electrons_at_charge_−1,_from_394_starts": [{"hydrogen_is": "a hydroxyl", "hydrogen": [{"nearest_O_Å": 0.979, "next_O_Å": 2.04, "between_those_O_Å": 2.95, "nearest_O's_metals": "Ga at 1.87 Å (5 O), In at 2.16 Å (5 O)", "Bader_charge_e": 0.63}], "trapped_electrons": {"of_the_highest_filled_level": "Ga with 3 O has 23% (and gains 0.69 e), Ga with 4 O has 16% (and gains 0.46 e)", "closest_of_those_metals": "Ga–Ga at 2.38 Å, against 4.00 in the perfect film"}, "H's_wavenumbers_cm⁻¹": [3482, 1058, 621], "film's_change": {"furthest_move": "Ga by 1.22 Å", "move_over_0.5_Å": "2 Ga and 3 O", "bonds_broken": "1 In–O and 3 Ga–O", "bonds_made": "2 In–O and 1 Ga–O"}, "atoms_within_3.5_Å_xyz": "H 0.00 0.00 0.00; O -0.36 0.41 0.81; O 0.60 -0.01 -1.95; Ga -0.67 2.25 0.60; O 2.02 -1.51 -0.25; O -1.28 -2.28 0.02; In -0.63 -0.68 2.65; Ga 2.45 -0.62 1.33; O 0.64 2.72 -0.80; Ga 0.61 1.75 -2.38; O 2.36 1.22 1.63; In 0.62 -3.01 -0.69; Ga -2.73 -1.42 -0.77; O -2.03 2.46 -0.66; O 1.40 -1.34 2.64; Zn 2.74 -0.49 -1.79; O -3.43 -0.30 0.48", "formation_energy_eV": {"r²SCAN": 0.4, "HSE06": 0.31, "DD-PBE0": -0.07, "HISS": 0.12, "HSE06, relaxed": 0.26}}, {"hydrogen_is": "a hydroxyl", "hydrogen": [{"nearest_O_Å": 1.02, "next_O_Å": 1.54, "between_those_O_Å": 2.55, "nearest_O's_metals": "Ga at 1.86 Å (4 O), In at 2.11 Å (5 O)", "Bader_charge_e": 0.64}], "trapped_electrons": {"of_the_highest_filled_level": "Ga with 3 O has 19% (and gains 0.55 e), In with 4 O has 18% (and gains 0.58 e)", "closest_of_those_metals": "Ga–In at 2.54 Å, against 2.97 in the perfect film"}, "H's_wavenumbers_cm⁻¹": [2627, 1252, 1030], "film's_change": {"furthest_move": "O by 1.39 Å", "move_over_0.5_Å": "6 O and 1 Zn", "bonds_broken": "2 In–O, 1 Ga–O and 3 Zn–O", "bonds_made": "1 In–O and 2 Zn–O"}, "atoms_within_3.5_Å_xyz": "H 0.00 0.00 0.00; O 0.83 0.44 0.39; O -1.25 -0.50 -0.75; Ga 1.08 2.10 -0.40; Zn -0.16 -1.69 -1.85; In 1.32 -0.05 2.38; Ga -2.39 -1.34 0.36; O -0.05 2.21 -1.79; Ga -1.79 1.97 -1.29; O 1.68 -0.91 -2.32; O -0.65 0.35 2.93; Ga -2.01 1.19 2.00; O -1.97 2.31 0.57; O 1.51 -2.10 1.75; O -1.54 -2.74 1.16", "formation_energy_eV": {"r²SCAN": 0.73, "HSE06": 0.5, "DD-PBE0": 0.09, "HISS": 0.17, "HSE06, relaxed": 0.47}, "notes": ["Here, in r²SCAN, the highest filled level lies over the conduction edge or within 0.3 eV of it, so in a larger cell the band may take its electrons."]}], "that_level_with_the_lower_of_H⁻_and_a_hydroxyl_beside_two_trapped_electrons_eV": {"r²SCAN": 0.81, "HSE06": 0.7, "DD-PBE0": 0.31, "HISS": 0.41, "HSE06, relaxed": 0.65}, "methods_agree_on_that_one's_sign": true, "notes": ["The defect was undone at 50 minima of charge +1, and the film gained under 0.05 eV at each."], "run_times": ["rough r²SCAN relaxations of a search, in our DFT code, 81 runs (174 to 175 atoms): 10 to 77 s each on one H200.", "r²SCAN single points at the search's sites, with the search for lower states, in our DFT code, 5 runs (175 atoms): 21 to 116 s each on one H200.", "r²SCAN relaxation and single point, in our DFT code, 9 runs (174 to 175 atoms): 13 to 21 s each on one H200.", "single points in HSE06, DD-PBE0, HISS, with the search for lower states, in our DFT code, 16 runs (174 to 175 atoms): 37 to 55 s each on one H200.", "HSE06 relaxation and single point, in our DFT code, 9 runs (174 to 175 atoms): 22 to 33 s each on one H200.", "single points in r²SCAN, HSE06, DD-PBE0, HISS, with the search for lower states, in our DFT code (174 atoms): 125 s on one H200.", "single points in HSE06, with the search for lower states, in our DFT code (174 atoms): 35 s on one H200.", "the whole cell's rough r²SCAN force constants, by finite differences, in our DFT code, 12 runs (175 atoms): 122 to 164 s each on one H200.", "r²SCAN saddle search and single point, in our DFT code, 7 runs (175 atoms): 13 to 20 s each on one H200.", "HSE06 saddle search and single point, in our DFT code, 7 runs (175 atoms): 29 to 95 s each on one H200.", "the molecule H₂ in each method, in our DFT code (2 atoms): 59 s on one H200.", "r²SCAN force constants by finite differences, in our DFT code, 7 runs (175 atoms): 14 to 17 s each on one H200.", "rough r²SCAN relaxations of a search, in our DFT code, 104 runs (174 to 175 atoms): 140 to 3,447 s each on 4 vCPUs (AMD EPYC, Intel Xeon).", "r²SCAN relaxation and single point, in our DFT code, 3 runs (174 to 175 atoms): 172 to 505 s each on 8 vCPUs (AMD EPYC, Intel Xeon).", "single points in HSE06, DD-PBE0, HISS, with the search for lower states, in our DFT code, 2 runs (175 atoms): 42 to 66 s each on one H100.", "HSE06 relaxation and single point, in our DFT code, 2 runs (175 atoms): 24 to 27 s each on one H100.", "r²SCAN force constants by finite differences, in our DFT code, 2 runs (175 atoms): 368 to 609 s each on 8 vCPUs (AMD EPYC, AMD EPYC 9755)."]}